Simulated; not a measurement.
{"formula": "Pu2HCl8", "space_group": "P-1", "property": "magnetic ordering temperature, exchange couplings and magnons", "method": {"name": "r²SCAN+U (U = 1 eV on Pu) fit to collinear orders' energies, with a classical Monte Carlo", "program": "The DFT code and UppASD 6.0.2", "known_error": "Our tests had too few crystals with such spins to give its error."}, "notes": ["These values belong to the calculated collinear order, which may well not be the real one, and another order would have others.", "The couplings are from the energies of collinear orders, with the relaxed crystal held. 25 runs were made, in cells of up to 22 atoms. The k-meshes have 36 to 80 points.", "The Curie–Weiss temperature is much rougher than an ordering temperature, and can have the wrong sign where couplings compete.", "With the same couplings, quantum spins S would have mean-field and Curie–Weiss temperatures (S + 1)/S times as large as these classical ones.", "With a U the couplings and magnons may still be too strong. Classical spins order too low, which can hide that in the temperature.", "The remaining notes are on the crystal's structure and ground state.", "An order of f orbitals can distort a crystal far more here than it really does.", "r²SCAN+U can choose the wrong magnetic order, or give one to a crystal that really has none."], "caution": "Some of these results are doubtful; see the notes after them.", "structure": {"cell": {"a": 6.958, "b": 7.124, "c": 7.294, "alpha": 69.49, "beta": 68.14, "gamma": 68.17}, "sites": [["Pu", "2i", 0.3089, 0.2945, 0.5639], ["H", "1a", 0, 0, 0], ["Cl", "2i", 0.0836, 0.4746, 0.2685], ["Cl", "2i", 0.2221, 0.0378, 0.9503], ["Cl", "2i", 0.2812, 0.967, 0.4748], ["Cl", "2i", 0.4571, 0.462, 0.7507]], "relaxed_in": "r²SCAN+U (U = 1 eV on Pu)", "starting_structure": "a calculated one from the Alexandria database"}, "values": {"curie_temperature_K": null}, "ground_state": {"method": "r²SCAN+U", "program": "dft", "energy_above_hull_meV_per_atom": 26, "magnetic_order": "ferromagnetic", "kind_of_order_is_decided_in_this_method": false}, "notes_on_the_results": {"notes": ["Because of the f moments of Pu, none of the figures below is given as a value.", "They are fitted to E = −Σ J e·e over pairs of unit vectors, so a positive J favours parallel spins. There are 14 couplings, out to 8.2 Å, which take in those of longer bonds. Of the couplings, 11 are too small to tell from none, and taken as none. The fit misses the energies by 0.91 meV per spin, where those energies span 43 meV per spin. So large a misfit could hide weak couplings that matter, so the results are rough. The spins are Pu 4.5 μB, by the orders' net moments. Spin–orbit coupling is left out, and the functional describes the f moments of Pu badly, so what follows may be far from the truth.", "The chief couplings in meV, each with the first atom's number of such neighbours: Pu–Pu +32.0 (1 at 4.26 Å), +9.7 (1 at 4.43 Å), −4.1 (2 at 7.89 Å).", "All of one atom's couplings add up to: Pu +33.6 meV.", "Cooled in UppASD, the model ends in a spiral or canted state, 0.08 meV per spin below this order. That gain is only 0.5% of the cooled state's energy. In that state the Pu–Pu pairs at 4.43 Å that are parallel in this order have a mean cosine of +0.71, and the Pu–Pu pairs at 7.89 Å that are parallel in this order have a mean cosine of +0.54. That is so near to this order that it counts as the same.", "In a classical Monte Carlo (UppASD) it is disordered even at a twenty-fifth of the 130 K of mean field, so no ordering temperature or magnons are given. Its couplings of over a twentieth of the strongest join the spins only into chains. The Curie–Weiss temperature is +130 K for these classical spins.", "The remaining notes are on the crystal's structure and ground state.", "The crystal's relaxation moved far from the starting structure.", "The crystal's relaxation began in space group C2/m with 11 atoms in the primitive cell, and didn't keep that symmetry.", "The ground state's moments on plutonium are the spins alone, without the orbital moments that spin–orbit coupling brings. The real moments on plutonium, and their order, may be quite different, or they may vanish.", "The magnetic order is undecided, since the lowest states are too close to rank with confidence."]}, "run_times": {"this_property": ["r²SCAN+U single point, 25 runs (spin-polarised): from 29 s (11 atoms, 80 k-points) to 17 min (22 atoms, 48 k-points) on 16 vCPUs, summing to 70 min.", "r²SCAN+U single point, with its SCF unconverged (22 atoms, 48 k-points, spin-polarised): 11 min on 16 vCPUs (Intel Xeon).", "UppASD, classical Heisenberg Monte Carlo temperature scan with the model's ground state (2 spins and 4 couplings per cell, supercells of some thousands of spins): 27 s on 16 vCPUs (AMD EPYC).", "Together these used 22 vCPU-hours."]}}